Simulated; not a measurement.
{"formula": "WMoSe2S2", "space_group": "P3m1", "property": "Bader charges", "method": {"name": "r²SCAN+rVV10, with Bader's analysis of the density", "program": "our DFT code", "known_error": "In our tests on over 100 crystals, our DFT code's and VASP's mean charges of an element differed by 0.01 e in the median, and by about 0.3 e at most, in perchlorates, where our DFT code's match a calculation with all the electrons."}, "notes": ["Sites are numbered by element in the order of the structure's list, and are given only where an element's atoms differ by 0.05 e or more.", "A Bader charge is not an oxidation state: in a salt it's usually smaller, and in an alloy it also counts how the atoms share the space.", "Our own script averages the atoms' charges, and gives any maximum of the density on a bond between two like atoms of a non-metal or metalloid to those atoms.", "The values leave out spin–orbit coupling.", "The remaining notes are on the crystal's structure and ground state.", "With spin–orbit coupling a gap in r²SCAN+rVV10 is usually too narrow, so it needn't be nearer the real one than the gap without."], "caution": "The crystal's structure or ground state is in some doubt; see the notes after the results.", "values": {"mean_charges_e": {"W": 1.31, "Mo": 1.18, "Se": -0.54, "S": -0.71}, "charges_of_unlike_sites_e": {"W1": 1.48, "W2": 1.15, "Mo1": 1.33, "Mo2": 1.03, "Se1": -0.57, "Se2": -0.56, "Se3": -0.51, "Se4": -0.51, "S1": -0.74, "S2": -0.67, "S3": -0.67, "S4": -0.74}, "mean_basin_volumes_Å3": {"W": 13.5, "Mo": 13.1, "Se": 23.2, "S": 21.5}}, "structure": {"cell": {"a": 3.234, "c": 25.594}, "sites": [["W", "1a", 0, 0, 0], ["W", "1b", "1/3", "2/3", 0.2505], ["Mo", "1a", 0, 0, 0.5002], ["Mo", "1b", "1/3", "2/3", 0.7497], ["Se", "1a", 0, 0, 0.1845], ["Se", "1a", 0, 0, 0.3165], ["Se", "1a", 0, 0, 0.684], ["Se", "1a", 0, 0, 0.8154], ["S", "1b", "1/3", "2/3", 0.0602], ["S", "1b", "1/3", "2/3", 0.4402], ["S", "1b", "1/3", "2/3", 0.5603], ["S", "1b", "1/3", "2/3", 0.9398]], "relaxed_in": "r²SCAN+rVV10", "starting_structure": "a calculated one from the Alexandria database"}, "ground_state": {"method": "r²SCAN+rVV10", "program": "our DFT code", "energy_above_hull_meV_per_atom": 29, "magnetic_order": "none"}, "notes_on_the_results": {"notes": ["The remaining notes are on the crystal's structure and ground state.", "The crystal's relaxation moved far from the starting structure.", "At its size, the gap in r²SCAN+rVV10 is typically 20 to 40% too narrow, by our tests, and can be under half the real one."]}, "run_times": {"this_property": ["Our DFT code, r²SCAN+rVV10 single point with Bader charges (12 atoms, 225 k-points): 49 s on 4 vCPUs (AMD EPYC)."]}}